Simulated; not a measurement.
{"formula": "BaSr2O3", "space_group": "P-3m1", "property": "electric field gradients and quadrupole couplings", "method": {"name": "r²SCAN", "program": "dft", "known_error": "In our tests on 74 crystals, 83 quadrupole couplings of various elements lay typically 10% from the measured ones, and within 25% four times in five, though small ones can be far off."}, "notes": ["The gradients are for atoms at rest. Vzz is the tensor's principal value of largest size. A coupling is the size of eQVzz/h, for the isotope's tabulated quadrupole moment Q (Stone, IAEA, INDC(NDS)-0833, 2021). A site's number counts its element's sites in the structure's order.", "The remaining notes are on the crystal's structure and ground state.", "The gap in r²SCAN is typically 20 to 30% too narrow, by our tests."], "structure": {"cell": {"a": 3.731, "c": 9.197}, "sites": [["Ba", "1a", 0, 0, 0], ["Sr", "2d", "1/3", "2/3", 0.3404], ["O", "1b", 0, 0, 0.5], ["O", "2d", "1/3", "2/3", 0.8189]], "relaxed_in": "r²SCAN", "starting_structure": "a calculated one from the Open Quantum Materials Database"}, "values": {"sites": {"Ba": {"Vzz_1e21_V_per_m2": -9.58, "asymmetry": 0.0, "isotope": "137Ba", "quadrupole_coupling_size_MHz": 54.6, "highest_NQR_line_MHz": 27.3}, "Sr": {"Vzz_1e21_V_per_m2": 1.84, "asymmetry": 0.0, "isotope": "87Sr", "quadrupole_coupling_size_MHz": 13.6, "highest_NQR_line_MHz": 2.26}, "O1": {"Vzz_1e21_V_per_m2": -0.26, "asymmetry": 0.0, "Vzz_axis": "along c", "isotope": "17O", "quadrupole_coupling_size_MHz": 0.162, "highest_NQR_line_MHz": 0.049}, "O2": {"Vzz_1e21_V_per_m2": 0.025, "asymmetry": 0.0, "Vzz_axis": "along c", "isotope": "17O", "quadrupole_coupling_size_MHz": 0.015, "highest_NQR_line_MHz": 0.005}}}, "ground_state": {"method": "r²SCAN", "program": "dft", "energy_above_hull_meV_per_atom": 20, "magnetic_order": "none"}, "notes_on_the_results": {"notes": ["By Löwdin's projections, O1's p orbital along the axis of Vzz holds 1.67 electrons, and the two across it 1.67 each on average; O2's p orbital along the axis of Vzz holds 1.66 electrons, and the two across it 1.67 each on average. These counts move charge from anions to cations, so they compare only between sites with like neighbours, and to about 0.03 electron. In our tests an imbalance of under 0.2 electron followed the gradient poorly."]}, "run_times": {"this_property": ["r²SCAN single point with electric field gradients (6 atoms, 400 k-points): 4 s on 4 vCPUs (AMD EPYC).", "r²SCAN single point (6 atoms, 400 k-points): 6 s on 4 vCPUs (AMD EPYC).", "Together these used 40 vCPU-seconds."]}}